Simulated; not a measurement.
{"material": "amorphous C₅₉H₂₀Si₁₁O₁₀ at 2.711 g/cm³", "nominal_atomic_percent": {"C": 59.0, "H": 20.0, "O": 10.0, "Si": 11.0}, "how_its_cells_were_made": "Learned potentials (NEPs) cooled 6 melts of about 118 atoms (starting temperature 4000 K) at 35 to 140 K/ps, at the stated density. Of several coolings of each, the amorphous one of lowest energy was annealed by the learned potential PET-MAD. The amorphous ones were 5 from NEP89. VASP, in r²SCAN+rVV10 without spin, then relaxed each glass's atoms at 0 K. Springs hindered gas molecules from forming while it was hot, and O from bonding to C or H. The density is an input. So fast a quench leaves far more dangling bonds than a real film has, and the composition may really crystallise or unmix.", "remarks": ["Some of these results are doubtful; see the notes after them."], "cell": "Number 1 of 5. One cell's values scatter about the glass's.", "atoms_in_the_cell": {"C": 70, "H": 24, "O": 12, "Si": 13}, "structure": {"method": "A learned potential's quench, last relaxed in r²SCAN+rVV10 by our DFT code.", "cubic_cell_side_angstrom": 9.55, "positions_angstrom": {"C": [[5.06, 9.36, 0.52], [7.85, 2.82, 8.54], [5.4, 4.66, 0.28], [8.37, 1.87, 1.14], [5.94, 7.07, 8.63], [4.79, 3.14, 2.1], [5.57, 8.27, 7.8], [5.78, 8.34, 1.21], [4.31, 4.04, 4.31], [7.79, 3.23, 1.29], [6.2, 1.26, 5.48], [0.07, 2.31, 7.05], [5.93, 8.27, 2.55], [3.44, 3.91, 5.5], [5.43, 9.24, 3.52], [7.7, 0.83, 1.98], [7.75, 2.68, 3.66], [6.68, 7.53, 0.36], [7.3, 1.75, 6.42], [4.47, 0.57, 2.83], [7.35, 1.31, 3.32], [1.15, 0.18, 5.65], [3.67, 8.61, 6.18], [7.62, 3.68, 2.58], [3.93, 4.83, 6.63], [8.4, 9.01, 1.74], [7.24, 6.21, 0.92], [6.84, 2.5, 7.52], [3.17, 0.14, 6.94], [8.28, 8.04, 2.93], [3.39, 1.81, 8.55], [4.95, 9.36, 8.67], [7.84, 0.24, 8.96], [0.5, 7.49, 5.09], [8.7, 1.53, 6.31], [7.91, 8.57, 0.3], [4.97, 5.22, 3.96], [8.04, 6.25, 7.38], [6.74, 5.84, 8.12], [2.31, 2.56, 8.1], [1.91, 0.74, 6.61], [6.51, 0.63, 4.15], [3.48, 7.05, 4.37], [3.78, 1.59, 3.66], [6.84, 6.01, 2.36], [8.12, 1.5, 9.29], [2.3, 4.0, 8.59], [3.85, 0.56, 8.06], [1.4, 1.92, 7.25], [7.72, 5.05, 3.06], [6.87, 5.1, 9.47], [5.46, 6.98, 5.77], [4.83, 7.96, 6.58], [4.48, 2.15, 1.11], [9.02, 3.46, 7.78], [4.7, 6.47, 4.69], [4.48, 0.76, 1.47], [5.58, 3.13, 7.58], [9.32, 0.57, 5.37], [4.79, 3.73, 8.78], [3.64, 4.65, 8.11], [4.25, 2.54, 9.41], [7.52, 3.79, 0.07], [1.59, 8.58, 4.85], [2.97, 8.11, 5.09], [4.39, 2.94, 3.41], [5.23, 4.36, 1.66], [6.93, 7.33, 3.04], [9.39, 6.39, 8.06], [5.4, 5.49, 2.56]], "H": [[6.74, 7.11, 4.09], [9.04, 7.27, 2.82], [0.57, 6.72, 4.33], [4.99, 8.74, 4.37], [4.77, 6.32, 2.23], [5.53, 0.62, 6.05], [3.44, 2.86, 5.82], [4.84, 2.66, 6.95], [3.78, 1.31, 4.71], [6.73, 0.75, 1.5], [2.54, 3.86, 0.09], [3.61, 5.83, 6.39], [8.33, 6.28, 0.92], [7.45, 5.08, 4.11], [8.76, 5.39, 3.01], [7.55, 0.03, 7.94], [5.6, 2.16, 5.26], [8.65, 7.91, 9.41], [2.88, 6.57, 3.62], [9.35, 1.06, 4.39], [7.18, 3.06, 4.51], [9.44, 1.97, 1.35], [1.54, 8.84, 3.81], [8.79, 2.74, 3.99]], "O": [[9.24, 4.32, 5.2], [1.56, 7.86, 2.14], [2.71, 5.46, 1.59], [1.55, 5.23, 6.26], [3.64, 7.3, 0.38], [1.92, 2.97, 1.9], [0.38, 4.79, 0.87], [1.19, 0.73, 2.54], [1.3, 4.98, 3.53], [2.04, 7.49, 7.57], [1.3, 2.62, 4.4], [1.07, 9.14, 9.48]], "Si": [[2.23, 6.89, 1.02], [0.97, 6.66, 6.63], [0.7, 9.15, 1.54], [2.05, 1.94, 3.15], [1.41, 4.18, 4.99], [7.13, 7.63, 6.43], [1.02, 7.58, 8.86], [1.49, 4.5, 2.02], [8.21, 4.59, 6.39], [8.5, 8.54, 4.77], [4.41, 6.11, 9.13], [5.88, 4.86, 6.63], [0.53, 4.69, 8.74]]}}, "density": {"method": "It's an input.", "g_per_cm3": 2.71}, "pressure": {"method": "The static pressure at that density, in r²SCAN+rVV10 by our DFT code.", "known_error": "It was within 1.5 GPa of VASP's in 19 films. It depends on the quench, and isn't a prediction of a deposited film's stress.", "caution": "Some of these results are doubtful; see the notes after them.", "gpa": 12.8, "notes_on_the_results": {"caution": ["At this density the quenched network is strongly compressed, so the values below aren't those of a film that is free of stress."]}}, "thermal_conductivity": {"method": "Calculated by the harmonic theory of Allen and Feldman, in r²SCAN+rVV10 without spin, by our plane-wave PAW DFT code. That relaxed the cell's atoms again at its volume, to 0.003 eV/Å, and found its force constants by perturbation theory, at 500 eV and the k-point (¼, ¼, ¼). They were interpolated to 4×4×4 wavevectors. The long-ranged forces of the Born charges are left out in this cell, where the filled and empty levels at that k-point, which may be a defect's, lie within 0.5 eV, and the levels there are smeared by 0.05 eV. A mode's diffusivity sums its couplings to the others by the heat flux, and we gave that sum's delta function a Gaussian's standard deviation of 2.4 meV, which is four spacings of the lower half of the modes. The modes have Bose–Einstein statistics, and the structure is frozen at every temperature. Anharmonicity, the long free paths of sound waves, any electrons' heat and a film's interfaces are left out.", "known_error": "It failed its check, and can read far too low. For 17 films of silicon nitride, silicon and carbon at room temperature, it gave a median 0.7 of the measured value, and 0.4 to 1.0 for eight in ten. It told them apart no better than one constant does. Hydrogenated silicon came out at a third of the measured value, and a bulk diamond-like carbon at under a tenth. Three carbon films read 0.8 to 1.5 at room temperature, and 0.4 to 0.9 at 100 K.", "cautions": ["Some of these results are doubtful; see the notes after them."], "at_300_k_w_per_m_k": 1.33, "along_x_y_and_z_at_300_k_w_per_m_k": [1.08, 1.59, 1.32], "by_temperature_w_per_m_k": {"100 K": 0.406, "150 K": 0.689, "200 K": 0.942, "250 K": 1.16, "300 K": 1.33, "400 K": 1.59, "500 K": 1.76, "600 K": 1.88}, "notes_on_the_results": {"cautions": ["In this cell, halving or doubling the Gaussian changes the value at 100 K by 16%."]}}, "notes_on_the_results": {"remarks": ["1 of the 6 melts ended with crystallites or stacked layers, and is left out."]}, "run_times": ["r²SCAN+rVV10 relaxation, perturbation theory and Allen–Feldman sums in our DFT code (119 atoms): 483 s on 16 vCPUs (AMD EPYC)."]}